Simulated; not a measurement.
{"formula": "Cu4CoS4", "space_group": "I-42m", "property": "altermagnetism and spin splitting", "method": {"name": "r²SCAN", "program": "dft", "known_error": "Its classing of a given order agreed with a second analysis for all 137 antiferromagnets in our tests, so it is as sure as the calculated order and structure."}, "notes": ["In the calculated order, spins are opposed in half of the Co–Co pairs at 5.27 Å and in half at 6.49 Å. The real crystal's pattern can be another.", "The remaining notes are on the crystal's structure and ground state.", "r²SCAN can give a metal moments that are too large, or that the real one lacks, and can choose the wrong order."], "caution": "The crystal's structure or ground state is in some doubt; see the notes after the results.", "values": {"is_altermagnet": false, "largest_spin_moment_within_a_sphere_μB": 2.23}, "structure": {"cell": {"a": 5.27, "c": 10.622}, "sites": [["Cu", "4c", 0, 0.5, 0], ["Cu", "4e", 0, 0, 0.2486], ["Co", "2a", 0, 0, 0], ["S", "8i", 0.2494, 0.2494, 0.1246]], "relaxed_in": "r²SCAN", "starting_structure": "a calculated one from the Alexandria database"}, "ground_state": {"method": "r²SCAN", "program": "dft", "energy_above_hull_meV_per_atom": 36, "magnetic_order": "antiferromagnetic"}, "notes_on_the_results": {"notes": ["It isn't an altermagnet, since a translation takes one spin's atoms to the other's, which makes the two spins' bands the same at every k-point. None of the orders that were searched is one.", "The remaining notes are on the crystal's structure and ground state.", "In its magnetic order, a distortion strains the crystal by up to 0.4% and shifts atoms by up to 0.01 Å, which is averaged out in the structure that is given.", "The ground state's bands, in r²SCAN, touch or overlap only slightly, and that functional can close a real gap."]}}